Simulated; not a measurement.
{"formula": "As2O3", "space_group": "P2_1/c", "property": "the formation energy and the cohesive energy", "method": {"name": "the RPA on formation and cohesion, starting from the crystal as relaxed in r²SCAN+rVV10", "program": "VASP 6.6.1", "as_run": ["VASP calculated the energy by the RPA, with exact exchange, on r²SCAN's orbitals, for the structure that r²SCAN+rVV10 relaxed, and moved no atom."], "by_quantity": ["formation energy, cohesive energy: RPA"], "in_general": "Exact exchange plus correlation in the random-phase approximation (RPA), on r²SCAN's orbitals, for the relaxed crystal, its elements and most free atoms, without vibrations. It takes metals and magnets. In our tests it missed 41 measured formation enthalpies by 0.05 eV per atom on average, and r²SCAN by 0.07. Twelve light insulators' cohesive energies were 0.1 to 0.4 eV per atom below the measurements in Goldzak et al. (2022). VASP gives the exchange and correlation energies. In a second check, our DFT code repeats them for the crystal and most elements, but no free atom. Our own scripts combine and extrapolate runs with several cutoffs, k-meshes, boxes and frozen cores.", "caveats": ["In our tests the RPA bound most nonmagnetic oxides and fluorides too weakly, usually by under 0.1 eV per atom, and at worst by about 0.2.", "The error is judged from the changes with the k-mesh and from tests against a second program. The cohesive energy's error also has an allowance for the free atoms, which is largest, and partly a guess, for an open d shell. Both errors leave out the RPA's own error.", "The RPA's orbitals, r²SCAN's and not PBEsol's, were chosen here partly because they matched measured energies and volumes slightly better, in tests that may have included this crystal."]}, "notes": ["VASP calculated the energy by the RPA, with exact exchange, on r²SCAN's orbitals, for the structure that r²SCAN+rVV10 relaxed, and moved no atom.", "The error is judged from the changes with the k-mesh and from tests against a second program. The cohesive energy's error also has an allowance for the free atoms, which is largest, and partly a guess, for an open d shell. Both errors leave out the RPA's own error. Between two forms of one formula the elements cancel, which usually leaves an error of 0.01 to 0.025 eV per atom. The calculations went as far as 12 k-points for As₂O₃."], "caution": "Some of these results are doubtful; see the notes after them.", "values": {"formation_energy_by_the_RPA_in_eV_per_atom": -1.36, "cohesive_energy_by_the_RPA_in_eV_per_atom": 3.96}, "structure": {"cell": {"a": 4.525, "b": 12.846, "c": 6.68, "beta": 127.92}, "sites": [["As", "4e", 0.1551, 0.1481, 0.1493], ["As", "4e", 0.2852, 0.099, 0.7412], ["O", "4e", -0.0005, 0.5998, 0.6564], ["O", "4e", 0.1408, 0.2177, 0.5678], ["O", "4e", 0.313, 0.6399, 0.4491]], "relaxed_in": "r²SCAN+rVV10", "starting_structure": "a measured one from the Crystallography Open Database"}, "notes_on_the_results": {"notes": ["Formation energy by the RPA: −1.36 ± 0.03 eV per atom, from grey As (space group R-3m) and O₂ molecules, whose energies were found beforehand. Solid As is as r²SCAN+rVV10 relaxed it.", "r²SCAN+rVV10 itself gives a formation energy of −1.299 eV per atom. In our tests the RPA bound most nonmagnetic oxides and fluorides too weakly, usually by under 0.1 eV per atom, and at worst by about 0.2.", "Cohesive energy by the RPA: 3.96 ± 0.05 eV per atom, from free atoms, without zero-point motion. For comparison, it gives 2.82 for grey As and 2.46 for O₂ molecules, in eV per atom.", "r²SCAN+rVV10 itself gives a cohesive energy of 4.23 eV per atom. On the same structure as the RPA, exact exchange alone gives 1.6 eV per atom."], "on_the_method": {"caveats": ["This run leaves out the correlation of the outer core of As, which matters in bonds to O or F, and its stated errors have no allowance for that. In our tests on compounds of As(V), VASP's RPA bound them 0.3 to 0.7 eV for each As more strongly than a second program, or than its own runs with that core, and As(III) wasn't tested."], "uncertainty_of_the_calculation": {"formation energy": "0.03 eV per atom", "cohesive energy": "0.05 eV per atom"}}}, "run_times": {"this_calculation": ["Choice of k-meshes: 2 s on 4 vCPUs (AMD EPYC).", "VASP, r²SCAN ground state, 4 runs (20 atoms): from 31 s (6 k-points) to 10 min (432 k-points) on 16 vCPUs, summing to 13 min.", "VASP, RPA@r²SCAN total energy with its ground state (20 atoms, 4 k-points, 540 eV cutoff, all bands, 360 eV response cutoff): 4.5 h on 32 vCPUs (Intel Xeon).", "VASP, EXX@r²SCAN energy with its ground state, 2 runs (20 atoms, 6 k-points): 85 s to 3.5 min each on 16 vCPUs.", "VASP, RPA@r²SCAN total energy at reduced cutoffs with its ground state, 3 runs (20 atoms, 400 eV cutoff, bands to 220 eV, 150 eV response cutoff): from 6.5 min (4 k-points) to 26 min (12 k-points) on 32 vCPUs (Intel Xeon), summing to 44 min.", "Together these used 173 vCPU-hours."]}}